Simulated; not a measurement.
{"formula": "HfTi7N8", "space_group": "Fm-3m", "property": "electron–phonon coupling and superconductivity", "method": {"name": "Harmonic phonons and their coupling to the electrons by linear response in PBEsol, with spin–orbit coupling, and then the isotropic Eliashberg equations, with an assumed μ* of 0.13, the conventional value (arXiv:cond-mat/9604124), which we take at the phonons' root mean square energy", "program": "dft", "known_error": "In our tests on 11 heavy superconductors it gave 0.4 to 3.4 times the measured transition temperatures, and typically 0.8 times."}, "notes": ["The mesh of phonons stands for a supercell 12 Å wide. The electrons' smearing of 0.4 eV, with which the phonons were calculated, can hide a weak charge-density wave.", "Our own script gets the gap at 0 K, which is Δ and not 2Δ, from the isotropic transition by Mitrović's fit, the coherence length from that gap, and the penetration depth from λ and the plasma energy, as means over directions for a crystal without defects.", "It's in PBEsol since the DFT code's linear response in r²SCAN doesn't take spin–orbit coupling."], "caution": "Some of these results are doubtful; see the notes after them.", "values": {"electron_phonon_coupling_lambda": 0.71, "lambda_by_the_element_that_moves": {"Hf": 0.04, "Ti": 0.48, "N": 0.19}, "three_lowest_branches_share_of_lambda_percent": 5, "most_strongly_coupled_share_of_the_zone_that_gives_half_of_lambda_percent": 44, "superconducting_temperature_K": 9.9, "superconducting_temperature_at_other_mu_star_K": {"0.10": 13, "0.16": 7.0}, "superconducting_temperature_anisotropic_K": 10, "superconducting_temperature_by_mcmillans_formula_K": 11, "superconducting_temperature_by_allen_and_dynes_formula_K": 11, "superconducting_gap_meV": 1.5, "gap_spread_percent": 40, "london_penetration_depth_nm": 36, "coherence_length_nm": 54, "sommerfeld_coefficient_with_phonon_enhancement_mJ_per_K2_per_mol_of_formula_units": 26, "states_of_both_spins_at_fermi_level_per_eV_per_atom": 0.4, "plasma_energy_eV": 7.1, "root_mean_square_fermi_speed_1e6_m_per_s": 0.68, "coupling_weighted_logarithmic_mean_phonon_energy_meV": 34, "coupling_weighted_root_mean_square_phonon_energy_meV": 42, "lambda_times_mean_square_phonon_energy_meV2": 1200, "phonon_energy_below_which_half_of_lambda_lies_meV": 30, "highest_phonon_energy_meV": 83}, "structure": {"cell": {"a": 8.554}, "sites": [["Hf", "4a", 0, 0, 0], ["Ti", "4b", 0.5, 0.5, 0.5], ["Ti", "24d", 0, 0.25, 0.25], ["N", "8c", 0.25, 0.25, 0.25], ["N", "24e", 0.254, 0, 0]], "relaxed_in": "r²SCAN", "starting_structure": "an ordered model of a disordered alloy, made by putting other elements into a structure from the Materials Project or the Crystallography Open Database and relaxing it with the learned potential PET-OMat"}, "ground_state": {"method": "r²SCAN", "program": "dft", "energy_above_hull_meV_per_atom": 19, "magnetic_order": "none"}, "notes_on_the_results": {"notes": ["The values aren't for the structure given, but for the one to which it relaxes again in PBEsol without spin–orbit coupling, where its volume is 2.0% smaller.", "The anisotropic transition temperature is from equations that let the gap vary over the Fermi surface, and follow the density of states away from the Fermi level. At a quarter of that temperature, the middle 90% of the states at the Fermi level have gaps of 1.22 to 1.85 meV, a spread of 40% of their mean.", "With an eighth of the points on the mesh for the Fermi surface, λ comes out within 1%, and the transition within 0.1 K. The full mesh's density of states is within 3% of the converged one. The phonons' own mesh wasn't refined."]}, "run_times": {"this_property": ["PBEsol single point, 2 runs (16 atoms): 5 s (4×4×4 k-mesh) and 8 s (8×8×8 k-mesh) on 4 vCPUs (AMD EPYC).", "PBEsol relaxation (16 atoms, 6×6×6 k-mesh, 5 steps): 8 s on 4 vCPUs (AMD EPYC).", "PBEsol+SOC DFPT electron–phonon coupling with its ground state, Boltzmann resistivity and Eliashberg equations (16 atoms, 6×6×6 k-mesh, 2×2×2 q-mesh, 14×14×14 fine k- and q-mesh): 7.0 h on 60 vCPUs (Intel Xeon).", "Together these used 422 vCPU-hours."]}}